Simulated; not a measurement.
{"formula": "CeAgPb", "space_group": "P6_3mc", "property": "orbital make-up of the electronic states", "method": {"name": "r²SCAN, with Löwdin's projections of the states", "program": "our DFT code", "known_error": "In our tests on 61 crystals, our DFT code and VASP agreed within 0.05 eV on a centre and 1 point on a share nine times in ten, but another choice of orbitals often changes a share by 10 to 60% of itself, and typically moves a centre by 0.1 eV, or by 0.3 for an early metal's d and 0.7 for a metal's p."}, "notes": ["Our DFT code projects the states on free atoms' orbitals, made orthogonal by Löwdin's method, and our own script averages over energy, so counts and shares are approximate.", "A shell's centre is the mean energy of the middle 80% of its filled states, over all its element's atoms, and its marks are the means around their 10% and 90% points. Its count includes its share of the bonds, so a formally empty shell has one too.", "Energies are from the Fermi level, and states are counted down to −12 eV, or −17 for Ce 5d, Pb 6s and Pb 6p. A shell may have gaps between its marks, so its centre is a mean and needn't be a level. Weight in a distant band can pull a mark far out, and the centre too.", "Densities of states are of both spins, and are converged to about 5%, except beside narrow peaks and in dips. Those at the Fermi level are averaged over about 0.1 eV, so beside a steep edge they take in its tail.", "The rest of the states lies in shells that aren't named, such as most elements' outer s, or in no orbital, as between the atoms. Most metals' empty p shells aren't projected on, so their neighbours' counts and shares take in part of that weight.", "The d shell of Ce is wide enough to take in part of the neighbours' states, so its weight in the filled states and at the Fermi level can be too high.", "These states are calculated without spin–orbit coupling, which would split Ce 4f and Pb 6p.", "The remaining notes are on the crystal's structure and ground state.", "r²SCAN leaves the 4f electron of trivalent Ce at the Fermi level, which can make an insulator a metal. A partly filled 4f shell has several states in r²SCAN, and a calculation can end in one that is up to 0.1 eV per atom above the lowest.", "r²SCAN can give a metal moments that are too large, or that the real one lacks, and can choose the wrong order."], "caution": "The crystal's structure or ground state is in some doubt; see the notes after the results.", "structure": {"cell": {"a": 4.884, "c": 7.781}, "sites": [["Ce", "2a", 0, 0, 0], ["Ag", "2b", "1/3", "2/3", 0.1944], ["Pb", "2b", "1/3", "2/3", 0.7821]], "relaxed_in": "r²SCAN", "starting_structure": "a calculated one from the Materials Project"}, "values": {"filled_shells": {"Ce 5d": {"electrons_per_atom": 2.1, "centre_eV": -2.18, "lower_mark_eV": -6.9, "upper_mark_eV": -0.6}, "Ce 4f": {"electrons_per_atom": 1.2, "centre_eV": -0.67, "lower_mark_eV": -1.3, "upper_mark_eV": -0.5}, "Ag 4d": {"electrons_per_atom": 9.7, "centre_eV": -5.14, "lower_mark_eV": -5.4, "upper_mark_eV": -4.7}, "Pb 6s": {"electrons_per_atom": 1.5, "centre_eV": -8.96, "lower_mark_eV": -9.4, "upper_mark_eV": -5.8}, "Pb 6p": {"electrons_per_atom": 3.1, "centre_eV": -1.98, "lower_mark_eV": -4.7, "upper_mark_eV": -0.8}}, "states_at_the_fermi_level_per_eV_per_atom": 0.04, "mean_states_per_eV_per_atom_in_ranges_from_the_fermi_level": {"−1.5 to 0 eV": 0.84, "−0.3 to 0 eV": 0.073, "0 to 0.3 eV": 0.22, "0 to 1.5 eV": 2.73}, "shares_at_the_fermi_level_percent": {"Ce 5d": 45, "Ce 4f": 25, "Pb 6p": 21, "Ag 4d": 4, "the rest": 5}, "states_at_the_fermi_level_per_eV_per_atom_of_its_element": {"Ce 5d": 0.055, "Ce 4f": 0.03, "Ag 4d": 0.005, "Pb 6s": 0.0, "Pb 6p": 0.025}}, "ground_state": {"method": "r²SCAN", "program": "our DFT code", "energy_above_hull_meV_per_atom": 0, "magnetic_order": "antiferromagnetic", "kind_of_order_is_decided_in_this_method": false}, "notes_on_the_results": {"notes": ["Within 1.5 eV of the Fermi level the density of states, per eV and atom and averaged over about 0.1 eV, is highest (7.12) at +1.35 eV. Within 1.5 eV of the Fermi level it is lowest (0.032) at −0.05 eV.", "The remaining notes are on the crystal's structure and ground state.", "The magnetic order is undecided, since the states that were compared may fill their orbitals differently."]}, "run_times": {"this_property": ["Our DFT code, r²SCAN single point with density of states (12 atoms, 175 k-points, 1,008-point k-mesh for the density of states, spin-polarised): 2.4 min on 16 vCPUs (AMD EPYC)."]}}